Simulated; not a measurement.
{"formula": "RaYb2Mn2O7", "space_group": "I4/mmm", "property": "relaxed structure and formation energy", "method": {"name": "r²SCAN+U (U = 1.7 eV on Mn)", "program": "dft", "known_error": "On oxides and halides with a U in our tests, it missed measured formation enthalpies by 0.03 eV per atom and volumes by 1% on average."}, "notes": ["DFT took every step of the relaxation. No distortion of lower symmetry was looked for, except any that an order of spins or orbitals brings, so the crystal may be unstable against one.", "The hull is built from a list of measured and predicted phases of these elements, in the same method. Most of those were relaxed by a learned potential and then loosely by DFT, which in a few left the potential's cell as it was.", "The energies of the metals with a U, and of O₂, F₂ and Cl₂, each have a shift that is fitted to measured formation enthalpies.", "The states at the Fermi level are averaged over about 0.1 eV.", "A label such as O1 counts that element's sites, in the structure's order.", "The formation energy is relative to bcc Ra, fcc Yb, Mn's fitted energy and O₂'s fitted energy.", "Our list of phases has no other structure of this formula, so none was compared.", "Nearly all the compounds of Ra from which the hull is built are copies of like elements' compounds, so a missing competing phase is likelier than usual.", "r²SCAN binds trivalent Yb too weakly, by about 0.6 eV for each Yb atom beyond its usual error, and divalent YbCl₂ by 0.4, in our tests against measurement. It also puts Yb's filled 4f levels too high, which narrows the gap of a compound of divalent Yb or closes it.", "Radium has no stable isotope, so this crystal is radioactive.", "r²SCAN+U can choose the wrong magnetic order, or give one to a crystal that really has none."], "caution": "Some of these results are doubtful; see the notes after them.", "values": {"formation_energy_eV_per_atom": -2.768, "energy_above_hull_meV_per_atom": 87, "band_gap_eV": 0.0, "states_at_fermi_level_per_eV_per_atom": 0.81, "unenhanced_sommerfeld_coefficient_mJ_per_K2_per_mol_of_atoms": 1.9, "density_g_per_cm3": 8.8, "volume_Å3_per_atom": 12.49, "magnetic_order": "antiferromagnetic", "kind_of_order_is_decided_in_this_method": true, "net_moment_μB_per_formula_unit": 0.0, "dimensions_of_bonding": 3, "is_polar": false, "nearest_neighbours_Å": {"Mn–O": 1.96, "Yb–O": 2.15, "Ra–O": 2.77}, "neighbours": {"Ra": "12 O (4 at 2.77 and 8 at 2.96 Å) [RaO₁₂ cuboctahedron]", "Yb": "9 O (1 at 2.15, 4 at 2.39 and 4 at 2.81 Å)", "Mn": "6 O (4 at 1.96, 1 at 1.97 and 1 at 2.07 Å) [MnO₆ octahedron, angles 86 to 94°]", "O1": "2 Mn at 2.07 Å (180° apart) and 4 Ra at 2.77 Å", "O2": "1 Mn at 1.97 Å and 5 Yb (1 at 2.15 and 4 at 2.81 Å)", "O3": "2 Mn at 1.96 Å (172° apart), 2 Yb at 2.39 Å and 2 Ra at 2.96 Å"}, "shortest_distances_of_other_pairs_Å": {"Yb–Mn": 3.15, "Ra–Mn": 3.46, "Ra–Yb": 3.58, "Yb–Yb": 3.81, "Ra–Ra": 3.92, "Mn–Mn": 3.92}, "lowest_mixture_of_other_formulas": [{"formula": "RaYbMn2O5", "space_group": "P4/mmm", "share_of_atoms": 0.375, "formation_energy_eV_per_atom": -2.676, "structure_is_by_analogy": true}, {"formula": "Yb2O3", "space_group": "Ia-3", "share_of_atoms": 0.208, "formation_energy_eV_per_atom": -3.558, "structure_is_from": "the Materials Project"}, {"formula": "RaMnO3", "space_group": "P6_3/mmc", "share_of_atoms": 0.208, "formation_energy_eV_per_atom": -2.487, "structure_is_by_analogy": true}, {"formula": "YbMnO3", "space_group": "P6_3cm", "share_of_atoms": 0.208, "formation_energy_eV_per_atom": -2.845, "structure_is_from": "the Materials Project"}], "energy_above_that_mixture_meV_per_atom": 87}, "structure": {"cell": {"a": 3.916, "c": 19.546}, "sites": [["Ra", "2a", 0, 0, 0], ["Yb", "4e", 0, 0, 0.1832], ["Mn", "4e", 0, 0, 0.394], ["O", "2b", 0, 0, 0.5], ["O", "4e", 0, 0, 0.2931], ["O", "8g", 0, 0.5, 0.1132]], "relaxed_in": "r²SCAN+U (U = 1.7 eV on Mn)", "before_relaxation": {"source": "a guess, made by putting other elements into another crystal's structure, with its cell estimated from like compounds, by learned potentials and a fit to DFT's volumes", "space_group": "I4/mmm", "cell": {"a": 3.839, "c": 20.37}, "sites": [["Ra", "2a", 0, 0, 0], ["Yb", "4e", 0, 0, 0.1835], ["Mn", "4e", 0, 0, 0.396], ["O", "2b", 0, 0, 0.5], ["O", "4e", 0, 0, 0.2936], ["O", "8g", 0, 0.5, 0.1103]]}}, "notes_on_the_results": {"notes": ["Through its 12 O, Ra shares faces with 4 Ra, 2 Yb and 8 Mn, and corners with 4 Ra and 8 Yb. Through its 9 O, Yb shares faces with 1 Ra, 4 Yb and 4 Mn, edges with 4 Yb, and corners with 4 Ra, 4 Yb and 1 Mn. Through its 6 O, Mn shares faces with 4 Ra and 4 Yb, and corners with 1 Yb and 5 Mn (Mn–O–Mn 172 to 180°).", "The relaxed crystal is itself among the listed phases, one built by analogy with a form of BaNd₂Mn₂O₇.", "Occupations of the d shells' natural orbitals, out of 1 for each spin, with U = 1.7 eV on Mn: Mn, majority 1.00 × 3, 0.71, 0.68 and minority 0.21 × 2, 0.09 × 3.", "The electrons with a U may settle in several states, and this is the lowest that a search found in this cell.", "Its bands and formation energy have no values with spin–orbit coupling, since the further runs for that didn't find the crystal's magnetic state again. Those runs have no gap, with the coupling or without it.", "The crystal comes out as a metal with its U, which suits insulators: a U favours moments, and an order of charges or orbitals that would open a gap can be missed."]}, "run_times": {"relaxation_and_ground_state": ["r²SCAN+U single point, 21 runs (spin-polarised): from 73 s (12 atoms, 72 k-points) to 15 min (24 atoms, 25 k-points, light settings) on 4 vCPUs (Intel Xeon), summing to 1.9 h.", "r²SCAN+U single point, 16 runs (spin-polarised): from 23 s to 10 min (both of those: 24 atoms, 100 k-points, light settings) on 16 vCPUs, summing to 50 min.", "r²SCAN+U search for the lowest filling of the orbitals, 2 runs (spin-polarised, light settings): 31 s (12 atoms, 25 k-points) and 84 s (24 atoms, 16 k-points) on 4 vCPUs (Intel Xeon).", "r²SCAN+U relaxation, 4 runs (spin-polarised): from 4.4 min (12 atoms, 256 k-points, 9 steps) to 70 min (24 atoms, 128 k-points, 12 steps) on 16 vCPUs (Intel Xeon), summing to 1.9 h.", "r²SCAN+U relaxation (24 atoms, 320 k-points, spin-polarised, 7 steps): 45 min on 32 vCPUs (Intel Xeon).", "r²SCAN+U relaxation, with its SCF unconverged, 2 runs (24 atoms, spin-polarised): 9.8 min (320 k-points) and 11 min (128 k-points) on 16 vCPUs (Intel Xeon).", "r²SCAN+U single point with band energies (24 atoms, 324 k-points, bands at 96 k-points, spin-polarised): 67 s on 16 vCPUs (AMD EPYC).", "r²SCAN+U single point with density of states (24 atoms, 98 k-points, 784-point k-mesh for the density of states, spin-polarised): 81 s on 16 vCPUs (Intel Xeon).", "r²SCAN+U+SOC single point with density of states (24 atoms, 98 k-points, 784-point k-mesh for the density of states): 35 min on 16 vCPUs (Intel Xeon).", "Together these used 92 vCPU-hours."]}}